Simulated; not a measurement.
{"material": "amorphous Si₆₅La₃₀Al₅ oxynitride with 19% N", "nominal_atomic_percent": {"Al": 1.88, "La": 11.25, "N": 11.88, "O": 50.62, "Si": 24.38}, "how_its_cells_were_made": "The learned potential PET-MAD-S 1.6 cooled 6 melts of about 100 atoms (starting temperature 3700 to 4100 K) at 82 to 90 K/ps, with its pressure corrected to DFT's, to 45% of their starting temperature, and then to 300 K in a few ps. VASP, in r²SCAN+rVV10 without spin, then relaxed each glass's atoms and volume at 0 K. Springs kept the hot anions from pairing. So fast a quench leaves more disorder than a real glass has, and the composition may really crystallise or unmix.", "cell": "Number 4 of 6. One cell's values scatter about the glass's.", "atoms_in_the_cell": {"Al": 2, "La": 11, "N": 11, "O": 51, "Si": 24}, "structure": {"method": "A learned potential's quench, last relaxed in r²SCAN+rVV10 by our DFT code.", "cubic_cell_side_angstrom": 11.098, "positions_angstrom": {"Al": [[3.22, 5.75, 9.92], [1.45, 7.62, 8.89]], "La": [[0.95, 7.28, 4.29], [6.62, 5.45, 8.72], [9.82, 6.38, 9.88], [0.84, 4.23, 0.82], [8.22, 3.91, 1.02], [3.75, 0.8, 5.6], [5.48, 7.15, 1.98], [7.77, 1.53, 4.09], [3.24, 2.25, 9.17], [3.64, 10.11, 10.89], [8.03, 5.75, 4.58]], "N": [[2.32, 3.02, 2.37], [8.16, 0.9, 6.57], [10.81, 10.85, 7.46], [9.89, 5.57, 1.04], [0.83, 4.04, 6.85], [1.51, 6.46, 10.34], [5.18, 7.09, 4.59], [0.96, 1.97, 8.53], [5.33, 9.0, 9.64], [4.79, 9.92, 4.58], [6.51, 11.04, 2.59]], "O": [[5.51, 4.73, 5.79], [5.12, 0.75, 9.86], [0.64, 9.16, 3.03], [7.73, 9.31, 8.52], [3.09, 2.9, 5.01], [10.06, 8.25, 1.13], [3.69, 7.05, 0.38], [7.42, 9.91, 0.1], [0.79, 8.7, 6.11], [1.21, 0.94, 5.68], [7.79, 6.86, 2.25], [9.61, 2.95, 7.75], [7.54, 1.82, 9.02], [5.8, 2.12, 5.05], [0.01, 10.74, 0.84], [2.89, 1.24, 0.39], [2.87, 4.59, 8.52], [10.51, 2.64, 4.86], [1.59, 8.77, 0.62], [9.99, 5.18, 5.43], [0.25, 1.0, 3.0], [1.16, 4.58, 4.21], [9.93, 0.09, 4.88], [9.92, 6.96, 3.51], [4.43, 6.58, 8.86], [7.94, 3.77, 3.39], [2.84, 8.68, 8.94], [4.72, 2.55, 7.35], [8.22, 4.73, 9.89], [10.35, 2.38, 0.98], [5.9, 5.03, 0.98], [1.62, 6.44, 2.01], [3.07, 5.7, 6.02], [7.21, 3.42, 6.96], [4.54, 9.36, 1.83], [5.75, 3.24, 10.24], [8.02, 6.89, 7.32], [11.05, 4.28, 9.55], [3.82, 0.62, 2.87], [7.46, 7.37, 10.23], [8.93, 0.4, 1.94], [1.33, 6.53, 7.58], [6.91, 8.8, 5.89], [10.97, 8.41, 8.68], [9.29, 9.22, 6.57], [3.77, 5.03, 3.65], [4.84, 2.63, 1.53], [2.64, 0.23, 7.68], [7.2, 1.42, 0.38], [3.52, 4.32, 10.97], [4.59, 8.44, 6.94]], "Si": [[4.37, 8.21, 8.54], [3.39, 1.85, 1.82], [2.08, 7.18, 0.67], [0.03, 1.16, 4.58], [0.03, 3.33, 8.26], [7.46, 0.01, 1.23], [1.11, 0.74, 7.43], [7.87, 8.48, 7.14], [0.24, 9.25, 1.5], [6.37, 1.69, 10.09], [5.31, 8.57, 5.45], [4.98, 10.46, 2.98], [9.43, 6.92, 1.96], [8.19, 2.21, 7.59], [0.04, 4.1, 5.36], [5.7, 3.16, 6.26], [10.47, 0.91, 1.62], [4.95, 3.86, 0.5], [2.62, 3.81, 3.8], [6.97, 8.89, 9.95], [2.07, 5.16, 7.22], [4.37, 5.69, 5.04], [10.93, 9.17, 7.25], [9.44, 10.99, 6.45]]}}, "density": {"method": "The volume that VASP's r²SCAN+rVV10 gave after the learned potential's quench.", "known_error": "It was 4% from the measured density (root mean square) in 45 oxide glasses and dense films.", "g_per_cm3": 3.92}, "thermal_conductivity": {"method": "Calculated by the harmonic theory of Allen and Feldman, in r²SCAN+rVV10 without spin, by our plane-wave PAW DFT code. That relaxed the cell's atoms again at its volume, to 0.003 eV/Å, and found its force constants by perturbation theory, at 500 eV and Γ. They were interpolated to 4×4×4 wavevectors, with the long-ranged forces of the Born charges. A mode's diffusivity sums its couplings to the others by the heat flux, and we gave that sum's delta function a Gaussian's standard deviation of 1.4 meV, which is four spacings of the lower half of the modes. The modes have Bose–Einstein statistics, and the structure is frozen at every temperature. Anharmonicity, the long free paths of sound waves, any electrons' heat and a film's interfaces are left out.", "known_error": "It usually reads low, and it failed its check on films. For about 55 bulk oxide glasses at room temperature, it gave a median 0.8 of the measured value, and 0.65 to 1.1 for eight in ten. About a quarter of those were measured as diffusivities, which we multiplied by our own heat capacities. For 19 oxide and nitride films the median was 0.8 too, but that range was 0.5 to 1.6, and it predicted the changes between one laboratory's films no better than assuming none. In–Zn and In–Ga–Zn oxides read 0.45 to 0.75, and no oxide of Hf or Zr could be checked. Other temperatures are nearly unchecked, and the cold values can be much lower still, as Si₃N₄'s was at 100 K.", "at_300_k_w_per_m_k": 0.738, "along_x_y_and_z_at_300_k_w_per_m_k": [0.742, 0.768, 0.703], "by_temperature_w_per_m_k": {"100 K": 0.356, "150 K": 0.5, "200 K": 0.604, "250 K": 0.681, "300 K": 0.738, "400 K": 0.814, "500 K": 0.861, "600 K": 0.891}}, "dielectric_response": {"method": "Perturbation theory in r²SCAN+rVV10 by our DFT code, on a shifted 2×2×2 mesh, with the ions' part from the harmonic modes at Γ. One soft mode can dominate that part in a cell.", "known_error": "These weren't themselves checked against measurements. In 356 oxide cells both constants were a median 2% above those of a method in VASP, whose static constant erred by about 25% against measured oxides. That one was 1.6 to 1.8 times too high for five of nine films with much La or Zr, and only 0.4 to 0.6 of the four highest measured constants, those of Nb₂O₅, SrTa₂O₆, LaLuO₃ and a bismuth borate.", "electronic_dielectric_constant": 3.18, "static_dielectric_constant": 10.5, "mean_born_charges_e": {"Al": 2.76, "La": 3.92, "N": -2.33, "O": -1.98, "Si": 3.25}}, "run_times": ["r²SCAN+rVV10 relaxation, perturbation theory with a field and Allen–Feldman sums in our DFT code (99 atoms): 515 s on 16 vCPUs (AMD EPYC)."]}